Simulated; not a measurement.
{"material": "amorphous Ta₅₉Nb₄₁ oxide", "family": "optical oxide films and glasses", "design": {"base": "Ta", "second": "Nb", "second_percent": 41, "third": null, "third_percent": 0, "fourth": null, "fourth_percent": 0}, "nominal_atomic_percent": {"Nb": 11.71, "O": 71.43, "Ta": 16.86}, "method": "One cell of this glass, which learned potentials quenched from the melt and DFT then relaxed. One cell's values scatter about the glass's. Springs kept the hot anions from pairing. So fast a quench leaves more disorder than a real glass has, and the composition may really crystallise or unmix. VASP then calculated the cells in r²SCAN+rVV10 at one k-point, without spin. A learned potential proposes how the ions follow a strain or a field, and directions in which it slides are pinned. That can leave one cell's modulus a fifth too high. The moduli are Voigt's averages, an upper bound. Neighbours are counted within 1.32 times the cation's usual distance to its three nearest anions, and their means are over the cations. The mean bond length averages each kind of bond's median. The formation energy is from the elements' crystals and molecules, with no correction. The electrons' responses are plain r²SCAN's. The spectrum is of independent electrons on a finer mesh, with the empty bands raised by HSE06's shift. Tauc's line is fitted where α is 30,000 to 200,000 per cm, and no gap is given where it ends well below the cells' lowest transitions. The index is at 633 nm, from ε∞ in a finite field, with that spectrum's dispersion.", "check_against_measurements": {"summary": "Against measurements on dense films and bulk glasses of oxides and oxynitrides, this method's mean error, and its root-mean-square error in a change, were: density 1% low and 5% (45 cases); Young's modulus 18% low and 21% (29 cases); index 1% high and 3% (34 cases); dielectric constant κ 3% low and 37% (76 cases); Tauc gap 13% low and 23% (31 cases, and 1 with no value). Over amorphous materials of all sorts, they were 1% high and 2% for 50 bond lengths, and 1% high and 13% for 53 coordination numbers. No formation energy or thermal conductivity was compared.", "properties": {"density": {"bar": "met", "least_change_taken_as_resolved": "12%"}, "Young's modulus": {"bar": "missed, with an error in a change of 21% (23% among films), against a bar of 11% and 64% for predicting no change", "least_change_taken_as_resolved": "26%"}, "refractive index": {"bar": "missed, with an error in a change of 4.1% among films, against a bar of 3.5% and 19% for predicting no change", "least_change_taken_as_resolved": "7%"}, "dielectric constant κ": {"bar": "missed, with an error in a change of 37% (45% among films), against a bar of 15% and 90% for predicting no change", "least_change_taken_as_resolved": "57%"}, "Tauc gap": {"bar": "missed, with an error in a change of 23%, against a bar of 9% and 39% for predicting no change", "least_change_taken_as_resolved": "26%"}, "mean bond length": {"bar": "missed, with an error in a change of 2.7% among films, against a bar of 2% and 22% for predicting no change", "least_change_taken_as_resolved": "4%"}, "mean coordination number": {"bar": "missed, with an error in a change of 13% (15% among films), against a bar of 10% and 69% for predicting no change", "least_change_taken_as_resolved": "17%"}}}, "atoms_in_the_cell": {"Nb": 12, "O": 70, "Ta": 16}, "density_g_per_cm3": 5.99, "youngs_modulus_gpa": 81.807, "mean_coordination": 5.571, "mean_bond_length_angstrom": 1.956, "formation_energy_ev_per_atom": -2.955, "static_dielectric_constant": 19.721, "refractive_index": 2.11, "tauc_gap_ev": 4.467, "bulk_modulus_gpa": 64.851, "shear_modulus_gpa": 31.714, "electronic_dielectric_constant": 4.247, "hse06_gap_between_levels_at_gamma_ev": 4.48, "failures": [], "structure_from_the_learned_potential": {"cubic_cell_side_angstrom": 11.273, "positions_angstrom": {"Nb": [[1.382, 0.549, 0.705], [7.081, 10.939, 4.879], [5.866, 3.402, 11.046], [5.587, 8.455, 2.368], [6.5, 0.72, 1.715], [1.7, 2.369, 3.244], [10.13, 4.611, 7.348], [3.215, 2.004, 6.595], [1.203, 6.121, 3.053], [5.693, 7.192, 8.291], [9.92, 10.637, 2.357], [6.609, 2.052, 8.078]], "O": [[8.165, 0.091, 1.451], [0.848, 10.483, 7.519], [5.377, 0.477, 9.04], [0.087, 1.944, 3.885], [4.644, 4.673, 0.358], [10.995, 7.208, 9.361], [7.289, 7.976, 1.582], [0.925, 5.89, 5.004], [1.857, 4.21, 3.344], [7.377, 6.713, 9.04], [9.253, 6.733, 0.159], [1.481, 2.356, 1.323], [9.815, 11.053, 8.625], [7.503, 0.43, 7.802], [8.271, 9.771, 6.098], [7.53, 4.359, 11.039], [2.33, 0.508, 2.649], [5.435, 3.223, 9.302], [2.332, 6.975, 7.547], [10.763, 0.524, 1.232], [10.803, 6.203, 2.403], [2.115, 10.088, 5.016], [4.028, 9.514, 2.952], [7.927, 3.389, 7.943], [4.034, 9.668, 9.516], [7.58, 1.972, 10.026], [6.771, 9.656, 3.58], [3.435, 0.136, 7.171], [1.68, 7.935, 3.229], [7.795, 1.504, 5.487], [1.53, 9.978, 1.24], [6.378, 4.595, 4.724], [4.687, 6.745, 9.71], [5.142, 2.205, 6.885], [9.103, 2.859, 3.247], [8.229, 5.419, 2.32], [2.283, 5.201, 10.066], [5.596, 10.387, 0.895], [6.476, 9.269, 8.366], [10.038, 3.284, 6.005], [0.711, 0.687, 10.108], [1.513, 1.868, 7.499], [4.554, 7.597, 1.017], [10.762, 8.601, 5.716], [9.48, 6.027, 6.375], [2.344, 5.977, 1.503], [10.593, 0.57, 5.989], [7.048, 7.289, 6.02], [0.092, 10.335, 3.609], [8.919, 7.633, 3.934], [4.473, 8.378, 7.154], [9.16, 8.234, 7.768], [6.906, 2.732, 1.61], [3.038, 0.555, 11.008], [2.944, 3.938, 6.742], [8.993, 0.072, 3.893], [0.606, 5.084, 7.63], [9.742, 3.251, 0.336], [5.694, 10.682, 6.039], [2.331, 7.676, 10.479], [3.675, 6.047, 5.083], [6.103, 0.832, 3.476], [10.332, 2.552, 8.744], [8.586, 9.093, 9.992], [5.321, 1.549, 0.278], [5.583, 7.143, 3.6], [9.864, 8.926, 1.684], [9.462, 5.072, 9.127], [2.902, 1.931, 4.799], [5.327, 5.747, 7.196]], "Ta": [[0.367, 10.21, 5.711], [8.337, 9.972, 8.229], [4.628, 11.045, 10.611], [1.489, 6.641, 9.216], [8.877, 7.818, 5.797], [4.724, 10.134, 7.684], [2.197, 9.804, 3.081], [9.078, 7.302, 9.668], [8.919, 3.271, 9.835], [8.516, 3.711, 1.722], [5.658, 6.069, 5.265], [3.509, 6.28, 0.069], [8.953, 7.221, 2.005], [9.533, 1.837, 4.894], [0.148, 0.828, 8.384], [2.297, 5.606, 6.235]]}}, "structure_relaxed_by_dft": {"cubic_cell_side_angstrom": 11.246, "positions_angstrom": {"Nb": [[1.385, 0.565, 0.668], [7.064, 11.073, 4.844], [5.852, 3.263, 11.09], [5.558, 8.481, 2.269], [6.465, 0.524, 1.856], [1.726, 2.377, 3.215], [10.132, 4.609, 7.364], [3.223, 1.997, 6.548], [1.184, 6.118, 3.057], [5.684, 7.13, 8.271], [9.904, 10.645, 2.351], [6.582, 2.038, 8.07]], "O": [[8.185, 0.184, 1.455], [0.872, 10.43, 7.537], [5.345, 0.438, 8.991], [0.102, 1.92, 3.846], [4.598, 4.52, 0.405], [10.983, 7.209, 9.376], [7.268, 7.954, 1.575], [0.892, 5.939, 5.014], [1.833, 4.212, 3.404], [7.358, 6.665, 9.035], [9.235, 6.71, 0.171], [1.538, 2.385, 1.292], [9.775, 11.042, 8.563], [7.445, 0.404, 7.76], [8.239, 9.745, 6.073], [7.469, 4.303, 11.009], [2.32, 0.511, 2.612], [5.388, 3.099, 9.338], [2.361, 6.984, 7.556], [10.75, 0.583, 1.254], [10.736, 6.19, 2.427], [2.137, 9.99, 5.006], [3.983, 9.55, 2.828], [7.878, 3.397, 7.958], [3.985, 9.6, 9.417], [7.581, 1.922, 10.002], [6.716, 10.038, 3.229], [3.445, 0.117, 7.063], [1.664, 7.926, 3.164], [7.82, 1.535, 5.541], [1.447, 9.966, 1.208], [6.298, 4.719, 4.59], [4.697, 6.676, 9.721], [5.141, 2.206, 6.846], [9.084, 2.885, 3.289], [8.15, 5.402, 2.302], [2.281, 5.123, 10.03], [5.613, 10.185, 0.819], [6.441, 9.208, 8.341], [10.059, 3.283, 6.016], [0.675, 0.705, 10.072], [1.554, 1.856, 7.492], [4.553, 7.41, 1.105], [10.733, 8.572, 5.707], [9.486, 6.012, 6.371], [2.296, 5.883, 1.496], [10.642, 0.598, 6.016], [7.034, 7.251, 6.147], [0.096, 10.349, 3.628], [8.813, 7.63, 3.943], [4.5, 8.312, 7.059], [9.15, 8.202, 7.772], [6.898, 2.64, 1.614], [3.038, 0.506, 10.942], [2.914, 3.936, 6.623], [8.999, 0.1, 3.927], [0.637, 5.103, 7.64], [9.712, 3.239, 0.352], [5.688, 10.596, 5.937], [2.359, 7.597, 10.494], [3.63, 6.13, 5.003], [6.145, 1.111, 3.591], [10.313, 2.581, 8.694], [8.538, 9.08, 9.971], [5.366, 1.368, 0.357], [5.644, 7.452, 3.765], [9.82, 8.923, 1.718], [9.44, 5.069, 9.122], [2.915, 1.892, 4.752], [5.242, 5.701, 7.168]], "Ta": [[0.401, 10.167, 5.718], [8.297, 9.94, 8.191], [4.626, 10.938, 10.557], [1.491, 6.602, 9.2], [8.849, 7.806, 5.807], [4.708, 10.072, 7.608], [2.161, 9.802, 3.048], [9.055, 7.289, 9.651], [8.894, 3.256, 9.833], [8.461, 3.676, 1.734], [5.603, 6.161, 5.253], [3.49, 6.138, 0.073], [8.926, 7.179, 2.019], [9.58, 1.851, 4.885], [0.139, 0.834, 8.327], [2.296, 5.638, 6.207]]}}, "run_times": ["melt and quench on the learned potential PET-MAD-S 1.6, 6 runs (98 atoms): 3,886 to 10,199 s each on 4 vCPUs (AMD EPYC, Intel Xeon).", "r²SCAN+rVV10 relaxation in VASP, 6 runs (98 atoms): 433 to 1,427 s each on 16 vCPUs (AMD EPYC, Intel Xeon).", "r²SCAN response to a field in VASP, 4 runs (98 atoms): 1,511 to 2,374 s each on 16 vCPUs (AMD EPYC, Intel Xeon).", "r²SCAN+rVV10 force constants in VASP, 4 runs (98 atoms): 533 to 854 s each on 16 vCPUs (AMD EPYC, Intel Xeon).", "r²SCAN+rVV10 elastic constants in VASP, 6 runs (98 atoms): 899 to 1,045 s each on 16 vCPUs (AMD EPYC, Intel Xeon).", "HSE06 levels in VASP, 4 runs (98 atoms): 208 to 426 s each on 16 vCPUs (AMD EPYC, Intel Xeon).", "r²SCAN optical spectrum in VASP, 4 runs (98 atoms): 503 to 952 s each on 16 vCPUs (AMD EPYC, Intel Xeon).", "r²SCAN response to a field in VASP (again, by damped steps, as the Born charges had missed their sum rule), 2 runs (98 atoms): 3,010 to 3,708 s each on 16 vCPUs (Intel Xeon)."]}